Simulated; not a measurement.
{"formula": "V2Fe2Co2GaAl", "space_group": "P-4m2", "property": "plasma frequency and Fermi velocity", "method": {"name": "r²SCAN", "program": "The DFT code and BoltzTraP2 26.3.1", "known_error": "In our tests on 28 metals, its plasma frequencies missed the measured ones by 13% in the median and were mostly too high, most of all in the magnets Fe and FeSn, at 1.7 and 2.6 times the measured."}, "notes": ["BoltzTraP2 interpolated the bands from 189 irreducible k-points. The sums over the Fermi surface are at 300 K, without spin–orbit coupling, averaged over magnetic domains. The plasma frequency is Drude's, unscreened. All electrons are taken to have one mean free path λ, which isn't calculated. Correlations that make electrons heavier are left out.", "These are the figures of the magnetic order that is given, and can change much with that order.", "The remaining notes are on the crystal's structure and ground state.", "r²SCAN puts the magnetic metals Cr, Fe and Co too low in energy beside many of their compounds, so one that has been made can seem unstable, most of all where that element is among its competing phases.", "r²SCAN can give a metal moments that are too large, or that the real one lacks, and can choose the wrong order."], "caution": "The crystal's structure or ground state is in some doubt; see the notes after the results.", "values": {"plasma_frequency_eV": 3.39, "rms_fermi_velocity_1e5_m_per_s": 3.81, "resistivity_times_mean_free_path_1e-16_ohm_m2": 17.5, "lowest_plasma_frequency_eV": 3.0, "highest_plasma_frequency_eV": 4.06, "resistivity_times_mean_free_path_along_best_axis_1e-16_ohm_m2": 12.6, "resistivity_times_mean_free_path_along_worst_axis_1e-16_ohm_m2": 21.8}, "structure": {"cell": {"a": 4.033, "c": 5.81}, "sites": [["V", "1a", 0, 0, 0], ["V", "1c", 0.5, 0.5, 0.5], ["Fe", "2g", 0, 0.5, 0.2506], ["Co", "2g", 0, 0.5, 0.7487], ["Ga", "1b", 0.5, 0.5, 0], ["Al", "1d", 0, 0, 0.5]], "relaxed_in": "r²SCAN", "starting_structure": "a calculated one from the Open Quantum Materials Database"}, "ground_state": {"method": "r²SCAN", "program": "dft", "energy_above_hull_meV_per_atom": 23, "magnetic_order": "antiferromagnetic"}, "notes_on_the_results": {"notes": ["The plasma frequency is 3.00 eV in the ab plane and 4.06 along c, with a root mean square of 3.39. On their own k-mesh, these sums have 0.36 states per eV and atom at the Fermi level.", "The resistivity times λ is 21.8 × 10⁻¹⁶ Ω m² in the ab plane and 12.6 along c, with a harmonic mean of 17.5.", "The remaining notes are on the crystal's structure and ground state.", "In its magnetic order, a distortion strains the crystal by up to 1.9%, which is averaged out in the structure that is given."]}, "run_times": {"this_property": ["r²SCAN single point with band energies, 3 runs (16 atoms, 432 k-points, spin-polarised): from 52 s (bands at 80 k-points) to 1.9 min (bands at 320 k-points) on 16 vCPUs (AMD EPYC), summing to 4.0 min.", "BoltzTraP2, band interpolation and Boltzmann transport, 2 runs (16 atoms, 16 bands): 5 s (80 irreducible k-points) and 7 s (189 irreducible k-points) on 4 vCPUs (AMD EPYC).", "Together these used 65 vCPU-minutes."]}}